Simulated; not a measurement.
{"material": "P4₂/mnm IrO₂(100) on Fm-3m Co₂MnSi(110)", "family": "joints between two conductors", "design": {"substrate": "Co2MnSi", "film": "IrO2", "fit": 1}, "method": "One abrupt interface between two stoichiometric slabs in vacuum, at 0 K, with the film strained to the substrate. Indices are on the axes of each space group's standard setting. Each crystal was relaxed beforehand in r²SCAN+rVV10 in VASP. The learned potential PET-MAD ranked its faces and endings, and with D3 chose the arrangement, and but for magnetic metals and some other magnets set the film's thinning and inner displacements and each slab's far face, which DFT holds as they are. r²SCAN+rVV10 in our DFT code (PAW, 480 eV, dipole correction) relaxed up to 6 Å on each side of the interface, and the same atoms of each slab alone, for up to three pairs of endings. The values are those of the pair with the highest work of separation less the cost of its two cuts, which is the potential's less what the bare slabs gain in DFT.", "check_against_measurements": {"summary": "The works were compared with published values for 30 pairs. The 6 pairs of solid elements, whose values rest on estimated surface energies, were 0.27 J/m² off (root mean square), but the 24 of a metal on a carbide, nitride or boride, mostly measured as liquid drops and then raised by 28% (the median by which the solid metals' calculated surface energies exceed their liquids' measured surface tensions), were 1.3 J/m² too high on average, and their differences hardly beat predicting none (1.15 against 1.26 J/m²). The work functions of 41 faces, nearly all of elements, were 0.31 eV off, and 0.11 eV too low on average. Works between other compounds, and the distance, are unchecked. About a fifth of the library was added after this comparison: most of its magnets, ordered alloys and semimetals, every crystal of over 24 atoms, and those with Pr, Nd or a noble gas.", "properties": {"work of separation": {"bar": "missed, with an error in a change of 1.18 J/m², against a bar of 0.45 and 1.44 for predicting no change", "least_change_taken_as_resolved": "1.45 J/m²"}, "contact potential": {"bar": "missed, with an error in a change of 0.41 eV, against a bar of 0.30 and 0.82 for predicting no change", "least_change_taken_as_resolved": "0.45 eV"}}}, "warnings": ["Nothing tests how far the two crystals would react in time, or whether this interface could be grown. Other faces, endings or oxygen contents can give very different values."], "caution": "Some of these results are doubtful; see the notes after them.", "substrate": {"formula": "Co2MnSi", "space_group": "Fm-3m", "lattice_lengths_A": [5.573, 5.573, 5.573], "face": "(110)", "cells_in_the_ending": 1, "outer_planes_before_relaxing": "Co₂MnSi, Co₂MnSi at 2.0 Å", "on_the_relaxed_bare_face": "each element's outermost atom lies at a depth of 0.0 Å for Mn, 0.1 Å for Co and 0.2 Å for Si", "bare_work_function_eV": 4.79}, "film": {"formula": "IrO2", "space_group": "P4_2/mnm", "lattice_lengths_A": [4.47, 4.47, 3.159], "face": "(100)", "cells_in_the_ending": 1, "outer_planes_before_relaxing": "O, Ir at 0.9 Å, O at 1.7 Å, O at 2.2 Å", "on_the_relaxed_bare_face": "each element's outermost atom lies at a depth of 0.0 Å for O and 0.9 Å for Ir", "note": "The lattice lengths are the unstrained crystal's, and the bare levels the strained film's.", "bare_work_function_eV": 6.26}, "fit": "3 cells of IrO₂(100) on 2 of Co₂MnSi(110), with [01-1] along [001], in 43.9 Å² and 102 atoms; the film is strained by +1.9% and +1.8% in the plane and −2.5% along its normal", "values": {"work_of_separation_J_per_m2": 3.51, "shortest_distance_across_A": 1.82, "contact_potential_eV": 1.48}, "standard_errors": {}, "definitions": {"work_of_separation_J_per_m2": "The energy to part the interface into two relaxed slabs, with the film still strained.", "shortest_distance_across_A": "The shortest distance between an atom of the substrate and one of the film.", "contact_potential_eV": "The film's work function less the substrate's, on the bare faces that join."}, "search": ["the learned potential PET-MAD, with D3's dispersion, relaxed 32 placings, and has a work of separation of 2.98 J/m² for this one", "Co₂MnSi ends, before relaxing and in one cell of its face, in Co₂MnSi, Co₂MnSi at 2.0 Å", "IrO₂ ends, before relaxing and in one cell of its face, in O, Ir at 0.9 Å, O at 1.7 Å, O at 2.2 Å", "the potential has no spin, and was given Ni in place of Co", "in the search, ferromagnetic Co₂MnSi kept its bulk's structure throughout"], "other_endings": [], "bonding": "shortest distance across 1.82 Å (O–Mn, the film's atom first); contacts within 1.17 times their covalent radii and 0.7 Å of both atoms' shortest: O–Mn 6.8 per nm² at 1.82–2.26 Å, O–Co 6.8 per nm² at 1.90–2.12 Å, Ir–Si 4.6 per nm² at 2.41–2.92 Å, Ir–Co 6.8 per nm² at 2.46–2.87 Å", "structure": {"cell_A": [[0.0, 5.573, 0.0], [-7.881, 0.0, 0.0], [0.0, 0.0, 38.4]], "symbols": "Co Co Mn Si Co Co Mn Si Co Co Mn Si Co Co Mn Si Co Co Mn Si Co Co Mn Si Co Co Mn Si Co Co Mn Si Co Co Mn Si Co Co Mn Si Co Co Mn Si Co Co Mn Si O Ir O O Ir O O Ir O O Ir O O Ir O O Ir O O Ir O O Ir O O Ir O O Ir O O Ir O O Ir O O Ir O O Ir O O Ir O O Ir O O Ir O O Ir O", "substrate_atoms": 48, "positions_from_the_learned_potential_A": [[-3.94, 4.18, 7.19], [-3.94, 1.39, 7.19], [-1.97, 2.79, 7.19], [-1.97, 0.0, 7.19], [-1.97, 1.39, 9.16], [-1.97, 4.18, 9.16], [-3.94, 0.0, 9.16], [-3.94, 2.79, 9.16], [-3.94, 4.18, 11.13], [-3.94, 1.39, 11.13], [-1.97, 2.79, 11.13], [-1.97, 0.0, 11.13], [-1.97, 1.39, 13.1], [-1.97, 4.18, 13.1], [-3.94, 0.0, 13.1], [-3.94, 2.79, 13.1], [-3.94, 4.18, 15.07], [-3.94, 1.39, 15.07], [-1.97, 2.79, 15.07], [-1.97, 0.0, 15.07], [-1.97, 1.39, 17.04], [-1.97, 4.18, 17.04], [-3.94, 0.0, 17.04], [-3.94, 2.79, 17.04], [0.0, 4.18, 7.19], [0.0, 1.39, 7.19], [-5.91, 2.79, 7.19], [-5.91, 0.0, 7.19], [-5.91, 1.39, 9.16], [-5.91, 4.18, 9.16], [0.0, 0.0, 9.16], [0.0, 2.79, 9.16], [0.0, 4.18, 11.13], [0.0, 1.39, 11.13], [-5.91, 2.79, 11.13], [-5.91, 0.0, 11.13], [-5.91, 1.39, 13.1], [-5.91, 4.18, 13.1], [0.0, 0.0, 13.1], [0.0, 2.79, 13.1], [0.0, 4.18, 15.07], [0.0, 1.39, 15.07], [-5.91, 2.79, 15.07], [-5.91, 0.0, 15.07], [-5.91, 1.39, 17.04], [-5.91, 4.18, 17.04], [0.0, 0.0, 17.04], [0.0, 2.79, 17.04], [-1.31, 4.52, 31.21], [-2.31, 0.32, 30.22], [-0.48, 0.12, 29.38], [-3.13, 4.73, 28.94], [-2.29, 3.14, 28.05], [-1.46, 1.52, 27.18], [-1.46, 4.3, 26.72], [-2.29, 0.35, 25.86], [-0.48, 0.11, 25.02], [-3.11, 4.76, 24.51], [-2.29, 3.13, 23.67], [-1.48, 1.48, 22.86], [-1.48, 4.26, 22.29], [-2.28, 0.36, 21.48], [-0.4, 0.2, 20.77], [-3.05, 4.86, 20.02], [-2.25, 3.13, 19.32], [-1.64, 1.3, 18.83], [-3.94, 0.81, 31.21], [-4.94, 2.18, 30.22], [-3.11, 1.98, 29.38], [-5.76, 1.01, 28.94], [-4.92, 4.99, 28.05], [-4.09, 3.38, 27.18], [-4.09, 0.59, 26.72], [-4.92, 2.21, 25.86], [-3.11, 1.97, 25.02], [-5.73, 1.04, 24.51], [-4.92, 4.98, 23.67], [-4.13, 3.33, 22.86], [-4.12, 0.54, 22.29], [-4.92, 2.2, 21.47], [-3.06, 2.07, 20.8], [-5.65, 1.13, 19.95], [-4.87, 5.03, 19.15], [-4.19, 3.13, 18.68], [-6.57, 2.66, 31.21], [-7.57, 4.03, 30.22], [-5.74, 3.84, 29.38], [-0.51, 2.87, 28.94], [-7.54, 1.28, 28.05], [-6.71, 5.24, 27.18], [-6.72, 2.45, 26.72], [-7.54, 4.06, 25.86], [-5.74, 3.83, 25.02], [-0.48, 2.9, 24.51], [-7.54, 1.27, 23.67], [-6.73, 5.19, 22.86], [-6.75, 2.39, 22.28], [-7.52, 4.07, 21.48], [-5.69, 3.89, 20.7], [-0.4, 3.0, 20.03], [-7.56, 1.3, 19.2], [-6.95, 5.05, 18.57]], "relaxed_positions_A": [[-3.94, 4.18, 7.19], [-3.94, 1.39, 7.19], [-1.97, 2.79, 7.19], [-1.97, 0.0, 7.19], [-1.97, 1.39, 9.16], [-1.97, 4.18, 9.16], [-3.94, 0.0, 9.16], [-3.94, 2.79, 9.16], [-3.94, 4.18, 11.13], [-3.94, 1.39, 11.13], [-1.97, 2.79, 11.13], [-1.97, 0.0, 11.13], [-1.97, 1.39, 13.1], [-1.98, 4.19, 13.1], [-3.94, 0.02, 13.11], [-3.94, 2.78, 13.13], [-3.95, 4.24, 15.08], [-3.93, 1.34, 15.15], [-1.96, 2.81, 15.04], [-1.96, -0.02, 15.09], [-1.95, 1.39, 16.94], [-1.9, 4.16, 17.1], [-3.93, -0.08, 17.7], [-3.81, 2.88, 16.82], [0.0, 4.18, 7.19], [0.0, 1.39, 7.19], [-5.91, 2.79, 7.19], [-5.91, 0.0, 7.19], [-5.91, 1.39, 9.16], [-5.91, 4.18, 9.16], [0.0, 0.0, 9.16], [0.0, 2.79, 9.16], [0.0, 4.18, 11.13], [0.0, 1.39, 11.13], [-5.91, 2.79, 11.13], [-5.91, 0.0, 11.13], [-5.91, 1.39, 13.11], [-5.9, 4.18, 13.11], [0.01, -0.01, 13.08], [0.01, 2.79, 13.08], [0.02, 4.2, 15.06], [0.0, 1.37, 15.03], [-5.89, 2.74, 15.09], [-5.9, 0.01, 15.11], [-5.91, 1.52, 17.26], [-5.94, 4.11, 16.98], [0.06, 0.05, 17.04], [-0.07, 2.7, 16.89], [-2.61, 4.48, 31.19], [-3.61, 0.28, 30.2], [-1.78, 0.08, 29.36], [-4.43, 4.69, 28.92], [-3.59, 3.1, 28.03], [-2.76, 1.48, 27.16], [-2.76, 4.26, 26.7], [-3.59, 0.31, 25.84], [-1.78, 0.07, 25.0], [-4.4, 4.72, 24.5], [-3.59, 3.09, 23.66], [-2.78, 1.44, 22.86], [-2.79, 4.23, 22.27], [-3.57, 0.33, 21.46], [-1.7, 0.19, 20.78], [-4.3, 4.9, 19.86], [-3.55, 3.11, 19.21], [-2.82, 1.28, 18.63], [-5.24, 0.77, 31.19], [-6.24, 2.13, 30.2], [-4.41, 1.94, 29.36], [-7.06, 0.97, 28.92], [-6.21, 4.95, 28.03], [-5.38, 3.34, 27.16], [-5.39, 0.55, 26.7], [-6.21, 2.17, 25.84], [-4.41, 1.93, 25.0], [-7.03, 1.0, 24.5], [-6.21, 4.95, 23.66], [-5.4, 3.31, 22.85], [-5.4, 0.51, 22.27], [-6.2, 2.17, 21.48], [-4.34, 2.03, 20.73], [-6.96, 1.08, 20.05], [-6.25, 4.96, 19.27], [-5.51, 3.12, 18.6], [-7.86, 2.62, 31.19], [-8.87, 3.99, 30.2], [-7.03, 3.8, 29.36], [-1.8, 2.83, 28.92], [-8.84, 1.24, 28.03], [-8.01, 5.2, 27.16], [-8.01, 2.4, 26.7], [-8.84, 4.02, 25.84], [-7.03, 3.79, 25.0], [-1.78, 2.86, 24.5], [-8.84, 1.23, 23.66], [-8.03, 5.16, 22.86], [-8.04, 2.37, 22.29], [-8.83, 4.03, 21.48], [-6.98, 3.86, 20.76], [-1.68, 2.98, 20.0], [-8.8, 1.26, 19.28], [-8.25, 4.99, 18.69]], "largest_force_eV_per_A": 0.095}, "notes_on_the_results": {"warnings": ["Relaxation hadn't settled in the joined cell (0.10 eV/Å)."]}, "run_times": ["structure search with the learned potential PET-MAD and D3 (102 atoms): 189 s on 16 vCPUs (AMD EPYC).", "r²SCAN+rVV10 relaxation of a slab in our DFT code, 5 runs (48 to 102 atoms): 72 to 3,834 s each on 16 vCPUs (AMD EPYC, Intel Xeon).", "r²SCAN+rVV10 single point of a slab in our DFT code, 3 runs (48 to 102 atoms): 51 to 728 s each on 16 vCPUs (AMD EPYC, Intel Xeon)."]}